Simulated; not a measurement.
{"formula": "Sc5Co2RhIn2", "space_group": "P4/mbm", "property": "magnetic ordering temperature, exchange couplings and magnons", "method": {"name": "r²SCAN linear response, with a classical Monte Carlo", "program": "The DFT code and UppASD 6.0.2"}, "notes": ["The spins are turned slightly, with all the electrons free to relax, and the energy is mapped on E = −Σ J e·e over pairs of unit vectors, so a positive J favours parallel spins.", "The model leaves out anisotropy, which can hold a collinear order against a small gain.", "The Curie–Weiss temperature is much rougher than an ordering temperature, and can have the wrong sign where couplings compete.", "A coupling's neighbours are the number of such pairs that an atom of its first site has, on average.", "An element's sites are numbered as they come in the structure.", "The remaining notes are on the crystal's structure and ground state.", "r²SCAN puts the magnetic metals Cr, Fe and Co too low in energy beside many of their compounds, so one that has been made can seem unstable, most of all where that element is among its competing phases.", "r²SCAN can give a metal moments that are too large, or that the real one lacks, and can choose the wrong order."], "caution": "Some of these results are doubtful; see the notes after them.", "values": {"neel_temperature_K": null, "mean_field_temperature_K": null, "curie_weiss_temperature_K": 274, "model_keeps_the_order": false, "magnon_bandwidth_meV": null, "mean_spins_by_hirshfeld_partitioning_μB": {"Co": 0.66}, "chief_couplings": [{"pair": "Co–Co", "distance_Å": 3.2, "neighbours": 2, "spins": "parallel", "J_meV": 21.4}, {"pair": "Co–Co", "distance_Å": 4.07, "neighbours": 1, "spins": "parallel", "J_meV": 0.4}, {"pair": "Co–Co", "distance_Å": 5.18, "neighbours": 2, "spins": "parallel", "J_meV": 2.0}, {"pair": "Co–Co", "distance_Å": 5.99, "neighbours": 4, "spins": "opposed", "J_meV": -0.21}, {"pair": "Co–Co", "distance_Å": 6.41, "neighbours": 2, "spins": "parallel", "J_meV": 10.0}, {"pair": "Co–Co", "distance_Å": 9.61, "neighbours": 2, "spins": "parallel", "J_meV": 2.3}, {"pair": "Co–Co", "distance_Å": 12.81, "neighbours": 2, "spins": "parallel", "J_meV": 0.9}, {"pair": "Co–Co", "distance_Å": 12.81, "neighbours": 4, "spins": "parallel", "J_meV": 0.0}]}, "structure": {"cell": {"a": 10.841, "c": 3.203}, "sites": [["Sc", "2c", 0, 0.5, 0.5], ["Sc", "8j", 0.0694, 0.1995, 0.5], ["Co", "4g", 0.3672, 0.8672, 0], ["Rh", "2a", 0, 0, 0], ["In", "4g", 0.1742, 0.6742, 0]], "relaxed_in": "r²SCAN", "starting_structure": "a calculated one from the Alexandria database"}, "ground_state": {"method": "r²SCAN", "program": "dft", "energy_above_hull_meV_per_atom": 136, "magnetic_order": "antiferromagnetic", "kind_of_order_is_decided_in_this_method": false}, "notes_on_the_results": {"notes": ["In this calculation it is a metal. The moments on Sc1 (0.19 μB) and Sc2 (0.17 μB) count as induced, and not as spins. Induced moments are by Hirshfeld's partitioning. The spins of Co are given the atoms' own moments, by Hirshfeld's partitioning, since the DFT code's figure for the moment that turns with each is much smaller, or of the other sign. The magnons depend on that choice, and are rough.", "All of one atom's couplings add up to: Co +73.4 meV. In such a sum each counts as positive where it favours this order. The model fades them out between 12 and 24 Å, and each sum is of the faded ones, though the chief couplings are given whole. In the model, parallel spins lie 1.3 meV per spin above this order, with the structure held.", "Cooled in UppASD, the model ends in a spiral or canted state, 0.55 meV per spin below this order. That gain is 1.5% of the cooled state's energy. In that state the Co–Co pairs at 9.05 Å that are parallel in this order have a mean cosine of −0.37, and the Co–Co pairs at 12.81 Å that are parallel in this order have a mean cosine of +0.09.", "In a classical Monte Carlo (UppASD) the cooled state orders at 100 K, against 288 K in mean field. Since that state isn't the collinear order that was calculated, neither of its temperatures is given as a value. Moments this small change their size as they turn, which the model leaves out, so the temperatures may be wrong by a factor of two or more.", "The response is on a k-mesh of 256 points, with a smearing of 0.1 eV.", "A metal's distant couplings converge slowly. In our test on 142 metals of up to 16 atoms, by the force theorem, a k-mesh 1.5 times as fine, with the couplings faded out by 36 Å, changed the mean-field temperature by a median 1%. It changed those stiffnesses and magnon speeds that we would give as values by a median 3%, and one in ten by over 14%, and it reversed the order's stability against small turns in 9 of the metals.", "The remaining notes are on the crystal's structure and ground state.", "The magnetic order is undecided, since the lowest states are too close to rank with confidence."]}, "run_times": {"this_property": ["r²SCAN single point (20 atoms, 40 k-points, spin-polarised, light settings): 44 s on 4 vCPUs (Intel Xeon).", "r²SCAN single point with exchange couplings (20 atoms, 256 k-points, spin-polarised): 40 min on 16 vCPUs (Intel Xeon).", "UppASD, classical Heisenberg Monte Carlo temperature scan with the model's ground state (4 spins and 1,182 couplings per cell, supercells of some thousands of spins): 19 min on 2 vCPUs (AMD EPYC).", "Together these used 11 vCPU-hours."]}}